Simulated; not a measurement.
{"formula": "NaGa(SO4)2", "space_group": "C2/m", "property": "spin–orbit splittings at the band edges", "method": {"name": "r²SCAN with spin–orbit coupling", "program": "dft", "known_error": "In our tests on 11 semiconductors with no atom heavier than tellurium, r²SCAN's split-off energies were typically 5% under the measured ones (in Carrier and Wei, arXiv:cond-mat/0403409), while its gaps are usually too narrow, and its spin splittings have had only one test against measurement (Sakano et al., arXiv:1205.3005)."}, "notes": ["The bands, and so the gap, were made self-consistent with spin–orbit coupling, with no atom moved.", "The crystal has an inversion, which with time reversal keeps every level twofold, so no band's spins are split.", "Coordinates of k are in the reciprocal axes of the conventional cell.", "The remaining notes are on the crystal's structure and ground state.", "The gap in r²SCAN is typically 20 to 30% too narrow, by our tests."], "structure": {"cell": {"a": 7.898, "b": 5.123, "c": 7.075, "beta": 92.18}, "sites": [["Na", "2a", 0, 0, 0], ["Ga", "2c", 0, 0, 0.5], ["S", "4i", 0.362, 0, 0.7181], ["O", "4i", 0.2407, 0, 0.5536], ["O", "4i", 0.286, 0, 0.8995], ["O", "8j", 0.0273, 0.2636, 0.2985]], "relaxed_in": "r²SCAN", "starting_structure": "a calculated one from the Materials Project"}, "values": {"r²SCAN_gap_without_the_coupling_eV": 5.31, "r²SCAN_gap_with_the_coupling_eV": 5.31, "valence_top_at": "zone-boundary point k = (1, 0, 0)", "conduction_bottom_at": "Γ", "valence_spin_splitting_meV": 0, "valence_spin_splitting_coefficient_α_eV_Å": 0, "conduction_spin_splitting_meV": 0, "conduction_spin_splitting_coefficient_α_eV_Å": 0}, "ground_state": {"method": "r²SCAN", "program": "dft", "energy_above_hull_meV_per_atom": 0, "magnetic_order": "none"}, "notes_on_the_results": {"notes": ["Without the coupling, neither edge is a threefold level that lies clear of the other bands, so no split-off energy is given."]}, "run_times": {"this_property": ["r²SCAN+SOC single point with band energies (12 atoms, 60 k-points, with a search for the band edges over many further k-points): 8 s on 16 vCPUs (AMD EPYC)."]}}